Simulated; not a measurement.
{"formula": "Sr2RhIrGa4", "space_group": "Amm2", "property": "plasma frequency and Fermi velocity", "method": {"name": "r²SCAN", "program": "The DFT code and BoltzTraP2 26.3.1", "known_error": "In our tests on 28 metals, its plasma frequencies missed the measured ones by 13% in the median and were mostly too high, most of all in the magnets Fe and FeSn, at 1.7 and 2.6 times the measured."}, "notes": ["BoltzTraP2 interpolated the bands from 228 irreducible k-points. The sums over the Fermi surface are at 300 K, without spin–orbit coupling. The plasma frequency is Drude's, unscreened. All electrons are taken to have one mean free path λ, which isn't calculated. Correlations that make electrons heavier are left out."], "structure": {"cell": {"a": 7.284, "b": 4.17, "c": 11.255}, "sites": [["Sr", "2a", 0, 0, 0], ["Sr", "2b", 0.5, 0, 0.1082], ["Rh", "2a", 0, 0, 0.2694], ["Ir", "2b", 0.5, 0, 0.8368], ["Ga", "4c", 0.1915, 0, 0.7281], ["Ga", "4c", 0.3072, 0, 0.3786]], "relaxed_in": "r²SCAN", "starting_structure": "a calculated one from the Open Quantum Materials Database"}, "values": {"plasma_frequency_eV": 4.37, "rms_fermi_velocity_1e5_m_per_s": 5.79, "resistivity_times_mean_free_path_1e-16_ohm_m2": 16.2, "lowest_plasma_frequency_eV": 2.74, "highest_plasma_frequency_eV": 5.29, "resistivity_times_mean_free_path_along_best_axis_1e-16_ohm_m2": 11.7, "resistivity_times_mean_free_path_along_worst_axis_1e-16_ohm_m2": 31.8}, "ground_state": {"method": "r²SCAN", "program": "dft", "energy_above_hull_meV_per_atom": 44, "magnetic_order": "none"}, "notes_on_the_results": {"notes": ["The plasma frequency is 5.29 eV along b, 4.67 along a and 2.74 along c, with a root mean square of 4.37. On their own k-mesh, these sums have 0.47 states per eV and atom at the Fermi level.", "The resistivity times λ is 11.7 × 10⁻¹⁶ Ω m² along b, 14.6 along a and 31.8 along c, with a harmonic mean of 16.2."]}, "run_times": {"this_property": ["r²SCAN single point with band energies (8 atoms, 300 k-points, bands at 99 k-points): 29 s on 4 vCPUs (AMD EPYC).", "r²SCAN single point with band energies, 2 runs (8 atoms, 300 k-points): 17 s (bands at 228 k-points) and 26 s (bands at 320 k-points) on 16 vCPUs (AMD EPYC).", "BoltzTraP2, band interpolation and Boltzmann transport, 2 runs (8 atoms, 5 bands): 6 s (99 irreducible k-points) and 6 s (228 irreducible k-points) on 4 vCPUs (AMD EPYC).", "Together these used 14 vCPU-minutes."]}}